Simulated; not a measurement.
{"formula": "NiAl", "space_group": "Pm-3m", "property": "surface energy and work function", "of": {"face": "(1 0 0)", "termination": "half a plane of Al, with Ni at 1.43 Å beneath it as cut"}, "method": {"name": "r²SCAN on a slab", "program": "dft", "known_error": "In our r²SCAN tests, work functions were 0.2 eV too low on average and up to 0.7 (37 faces of 16 crystals), and five elements' mean surface energies within 21% of measurement; compounds' are untested."}, "notes": ["The slab has no spin, so any moment that Ni would take up at the face is left out.", "The surface stress is rough: in our test on one face of a metal, it went from 0.8 to 1.9 N/m with the mesh and the thickness.", "The cut leaves half of one plane on each side, and a face that ends in a whole plane can have very different values. The measurements needn't be of this ending.", "The cut breaks 48.8 Ni–Al (2.48 Å), 24.4 Al–Al (2.86 Å) and 12.2 Ni–Ni (2.86 Å) bonds per nm², for the two new faces together.", "The slab is bare and stoichiometric. A learned potential (PET-OMat) chose its cut and starting positions, from which r²SCAN relaxed it. A reconstruction may have been missed, and no other thickness was tried."], "caution": "The crystal's structure or ground state is in some doubt; see the notes after the results.", "structure": {"cell": {"a": 2.863}, "sites": [["Ni", "1a", 0, 0, 0], ["Al", "1b", 0.5, 0.5, 0.5]], "relaxed_in": "r²SCAN", "starting_structure": "a measured one from the Crystallography Open Database", "slab": {"atoms": 20, "thickness_A": 14.3, "surface_cell": {"a": 2.86, "b": 5.73, "gamma": 90.0}}}, "values": {"surface_energy_J_per_m2": 2.51, "work_function_eV": 4.12, "tensile_surface_stress_averaged_over_directions_N_per_m": 3.0, "outer_atoms_move_out_from_slab_middle_A": {"Al": -0.14}}, "measured": ["The measured work function is 4.81 eV, of the clean (110) face, by photoemission, on a single crystal (Hanbicki et al., arXiv:cond-mat/0205623, 2002).", "A measured value depends on the face, and on how clean and flat the surface was.", "Measured on NiAl (CsCl structure (B2), Pm-3m): work function 4.81 eV ((110) face, photoemission low-energy cutoff).", "Measured on NiAl (Pm-3m): work function 4.8 eV (single crystal, (110) face)."], "ground_state": {"method": "r²SCAN", "program": "dft", "energy_above_hull_meV_per_atom": 0, "magnetic_order": "none"}, "notes_on_the_results": {"notes": ["Another cut of this face gives 2.6 J/m², as the mean of its two sides.", "Another cut of this face gives 2.59 J/m².", "The remaining notes are on the crystal's structure and ground state.", "Learned potentials relaxed some other structures of this formula and put them higher, and DFT didn't calculate them, so one may still be lower."]}, "run_times": {"this_property": ["The learned potential PET-OMat, screening and relaxations of candidate slabs, 3 runs (at most 112 atoms): from 18 s (1 face) to 41 s (7 faces) on 16 vCPUs (AMD EPYC), summing to 90 s.", "r²SCAN relaxation in a fixed cell, 5 runs (cell with vacuum, 4 steps): from 41 s (20 atoms, 91 k-points) to 2.4 min (16 atoms, 117 k-points) on 16 vCPUs (Intel Xeon), summing to 9.4 min.", "r²SCAN relaxation in a fixed cell (10 atoms, 169 k-points, cell with vacuum, 4 steps): 2.7 min on 4 vCPUs (Intel Xeon).", "r²SCAN single point, 5 runs (cell with vacuum): from 21 s (20 atoms, 190 k-points) to 2.5 min (36 atoms, 112 k-points) on 16 vCPUs (Intel Xeon), summing to 5.3 min.", "r²SCAN single point, 6 runs: from 14 s (2 atoms, 8,303 k-points) to 62 s (2 atoms, 8,778 k-points) on 4 vCPUs (Intel Xeon), summing to 4.0 min.", "Together these used 4.8 vCPU-hours.", "These runs were for 6 cuts of its faces together."]}}